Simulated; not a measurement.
{"formula": "Ag5Al", "space_group": "C2/m", "property": "relaxed structure and formation energy", "method": {"name": "r²SCAN", "program": "dft", "known_error": "On alloys and other crystals with few anions or none in our tests, it missed measured formation enthalpies by 0.05 eV per atom and volumes by 1.5% on average. Its competing phases and elements may have used any of our builds. Put on one zero, their energies agreed within 0.13 meV per atom in nine of ten, but about one magnetic run in fifty ended in another state."}, "notes": ["A learned potential took the relaxation's first steps, and DFT finished it. No distortion of lower symmetry was looked for, except any that an order of spins or orbitals brings, so the crystal may be unstable against one.", "The hull is built from a list of measured and predicted phases of these elements, in the same method. Most of those were relaxed by a learned potential and then loosely by DFT, which in a few left the potential's cell as it was.", "In our tests the cohesive energies of 22 transition metals missed by 0.4 eV per atom on average, and a compound carries its elements' errors in proportion.", "The states at the Fermi level are averaged over about 0.1 eV.", "A label such as Ag1 counts that element's sites, in the structure's order.", "The formation energy is relative to fcc Ag and fcc Al."], "structure": {"cell": {"a": 4.992, "b": 8.631, "c": 4.989, "beta": 109.53}, "sites": [["Ag", "2a", 0, 0, 0], ["Ag", "4g", 0, 0.3375, 0], ["Ag", "4h", 0, 0.1673, 0.5], ["Al", "2d", 0, 0.5, 0.5]], "relaxed_in": "r²SCAN", "before_relaxation": {"source": "a calculated one from the Alexandria database", "space_group": "C2/m", "cell": {"a": 5.032, "b": 8.866, "c": 4.999, "beta": 109.84}, "sites": [["Ag", "2a", 0, 0, 0], ["Ag", "4g", 0, 0.3384, 0], ["Ag", "4h", 0, 0.1665, 0.5], ["Al", "2d", 0, 0.5, 0.5]]}}, "values": {"formation_energy_eV_per_atom": -0.025, "energy_above_hull_meV_per_atom": 27, "cohesive_energy_eV_per_atom": 3.02, "band_gap_eV": 0.0, "states_at_fermi_level_per_eV_per_atom": 0.28, "unenhanced_sommerfeld_coefficient_mJ_per_K2_per_mol_of_atoms": 0.65, "density_g_per_cm3": 9.28, "volume_Å3_per_atom": 16.88, "magnetic_order": "none", "dimensions_of_bonding": 3, "is_polar": false, "nearest_neighbours_Å": {"Ag–Ag": 2.8, "Ag–Al": 2.86}, "neighbours": {"Ag1": "10 Ag (4 at 2.86, 4 at 2.88 and 2 at 2.91 Å) and 2 Al at 2.88 Å [cuboctahedron]", "Ag2": "10 Ag at 2.80 to 2.92 Å and 2 Al at 2.86 Å [cuboctahedron]", "Ag3": "3 Al (1 at 2.87 and 2 at 2.88 Å) and 9 Ag (6 at 2.88, 1 at 2.89 and 2 at 2.90 Å) [cuboctahedron]", "Al": "12 Ag (4 at 2.86, 2 at 2.87 and 6 at 2.88 Å) [cuboctahedron]"}, "lowest_mixture_of_other_formulas": [{"formula": "Ag4Al", "space_group": "P2_13", "share_of_atoms": 0.833, "formation_energy_eV_per_atom": -0.062, "structure_is_by_analogy": true}, {"formula": "Ag", "share_of_atoms": 0.167}], "energy_above_that_mixture_meV_per_atom": 27}, "notes_on_the_results": {"notes": ["Another structure of this formula, one from Alexandria in space group Pmmn, lies 4 meV per atom above the crystal, which counts as a tie, and has nearly the same volume.", "No lower state came from starting with parallel or opposed spins."]}, "run_times": {"relaxation_and_ground_state": ["The learned potential PET-MAD, first guess at the structure, which DFT may not use (6 atoms): 14 s on 4 vCPUs (AMD EPYC).", "r²SCAN single point, 6 runs (6 atoms): from 14 s (288 k-points, light settings) to 34 s (864 k-points) on 4 vCPUs (Intel Xeon), summing to 2.1 min.", "r²SCAN single point, 4 runs (12 atoms, 144 k-points, spin-polarised, light settings): 10 to 18 s each on 16 vCPUs (Intel Xeon), summing to 59 s.", "r²SCAN relaxation, 2 runs (6 atoms): 12 s (448 k-points, 6 steps) and 19 s (864 k-points, 5 steps) on 16 vCPUs (Intel Xeon).", "r²SCAN single point with band energies (6 atoms, 8×8×8 k-mesh, bands at 631 k-points): 12 s on 16 vCPUs (Intel Xeon).", "Together these used 37 vCPU-minutes."]}}